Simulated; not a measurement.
{"formula": "Ni3Zn2Ga2", "space_group": "R-3m", "property": "plasma frequency and Fermi velocity", "method": {"name": "r²SCAN", "program": "The DFT code and BoltzTraP2 26.3.1", "known_error": "In our tests on 28 metals, its plasma frequencies missed the measured ones by 13% in the median and were mostly too high, most of all in the magnets Fe and FeSn, at 1.7 and 2.6 times the measured."}, "notes": ["BoltzTraP2 interpolated the bands from 663 irreducible k-points. The sums over the Fermi surface are at 300 K, without spin–orbit coupling. The plasma frequency is Drude's, unscreened. All electrons are taken to have one mean free path λ, which isn't calculated. Correlations that make electrons heavier are left out."], "structure": {"cell": {"a": 4.012, "c": 19.304}, "sites": [["Ni", "3a", 0, 0, 0], ["Ni", "6c", 0, 0, 0.2603], ["Zn", "6c", 0, 0, 0.1324], ["Ga", "6c", 0, 0, 0.3873]], "relaxed_in": "r²SCAN", "starting_structure": "a calculated one from the Alexandria database"}, "values": {"plasma_frequency_eV": 5.62, "rms_fermi_velocity_1e5_m_per_s": 7.52, "resistivity_times_mean_free_path_1e-16_ohm_m2": 11.9, "lowest_plasma_frequency_eV": 4.59, "highest_plasma_frequency_eV": 6.07, "resistivity_times_mean_free_path_along_best_axis_1e-16_ohm_m2": 10.1, "resistivity_times_mean_free_path_along_worst_axis_1e-16_ohm_m2": 18.5}, "ground_state": {"method": "r²SCAN", "program": "dft", "energy_above_hull_meV_per_atom": 27, "magnetic_order": "none"}, "notes_on_the_results": {"notes": ["The plasma frequency is 6.07 eV in the ab plane and 4.59 along c, with a root mean square of 5.62. On their own k-mesh, these sums have 0.27 states per eV and atom at the Fermi level.", "The resistivity times λ is 10.1 × 10⁻¹⁶ Ω m² in the ab plane and 18.5 along c, with a harmonic mean of 11.9."]}, "run_times": {"this_property": ["r²SCAN single point with band energies, 2 runs (7 atoms, 500 k-points): 15 s (bands at 98 k-points) and 18 s (bands at 264 k-points) on 4 vCPUs (AMD EPYC).", "r²SCAN single point with band energies, 3 runs (7 atoms, 500 k-points): from 5 s to 9 s (both of those: bands at 320 k-points) on 16 vCPUs (AMD EPYC), summing to 23 s.", "BoltzTraP2, band interpolation and Boltzmann transport, 3 runs (7 atoms, 5 bands): from 15 s (98 irreducible k-points) to 19 s (663 irreducible k-points) on 4 vCPUs (AMD EPYC), summing to 51 s.", "Together these used 12 vCPU-minutes."]}}